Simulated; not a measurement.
{"series": "A film of wurtzite Al₀.₆₇Sc₀.₃₃N (0001), 8 cation planes thick, at the polar bulk's lattice, between Ti-ended TiN(111) electrodes", "what_changes": "the amount of N at the top face", "about": "These values are gathered from the members' own records, and the series may have further members that aren't given here. A pair of members is compared in the methods that have both. The methods disagree on it if two put it in opposite orders, each by more than any stated margin, and it's otherwise too close to tell if one is within that margin. Signs are counted likewise. A percentage is null where the mean size is within the margin. Agreement between methods doesn't show that they're right.", "quantities": [{"quantity": "the electron barrier at the top electrode, with the polarisation pointing towards it, with HSE06's band edges, in eV", "methods_and_checks": ["Each is a shorted, periodic stack at 0 K, relaxed in r²SCAN+rVV10 in VASP from one domain, with interfaces that the learned potential PET-MAD proposed. The other methods are single points on that structure. The electrodes are strained onto the film, by amounts and in cells that can differ between members. An alloy is one ordered arrangement. A stack with an electrode of pure Fe, Co or Ni has collinear spin, and any other has no spin, even if it's magnetic. A barrier is the distance from the Fermi level to the film's band edge, extrapolated to its outermost cations along the straight line of the electrostatic potential at its middle's atoms, whose slope is the field. In a polar (001) fluorite that line is fitted with a tail from each face, which falls to 31% a plane, so its field is the one that the middle would have without the faces' distortions. The values with HSE06's edges are r²SCAN+rVV10's, moved by HSE06's shift of the edge in the film's bulk, so for one bulk their changes are r²SCAN+rVV10's own. These ideal interfaces miss our marks against measured ones, which are rough, oxidised and full of defects. Our 52 barriers with HSE06's edges are a mean of 0.6 eV (28%) off, counting three that we couldn't calculate as wholly wrong, and their changes between electrodes 0.47 eV (94%), with 71% of signs right. In GaN the Fermi level always came out too near the valence band, by up to 1.2 eV. In our own tests, HSE06 in the whole stack differed from its edges alone by a mean of 0.15 eV, and by up to 0.7 (25%). An electrode twice as thick moved two stacks' barriers by up to 0.07 eV (3%), and Quantum ESPRESSO matched VASP's PBEsol barriers to a mean of 0.01 eV (under 1%). Faces of nearly the same energy can have very different barriers, and the search can miss a lower one. Between HfO₂, Hf₀.₅Zr₀.₅O₂ and ZrO₂ on one electrode, beyond the usual shift between those films, 30% of the barriers differed by over 0.25 eV (14% of their mean), and the worst by 2.5 eV, which can reverse the change on switching. So such a difference may come from the face that was found, and not from the film or electrode."], "members": [{"member": "1/3 N removed for each outermost cation", "note": "It has doubts on a band edge that may pin a lower method.", "HSE06's edges on r²SCAN+rVV10's line-up": 0.94}, {"member": "no change", "HSE06's edges on r²SCAN+rVV10's line-up": 2.12}, {"member": "1/3 N added for each outermost cation", "HSE06's edges on r²SCAN+rVV10's line-up": 1.98}, {"member": "2/3 N added for each outermost cation", "note": "It has doubts on a distorted electrode.", "HSE06's edges on r²SCAN+rVV10's line-up": 2.1}, {"member": "1 N added for each outermost cation", "note": "It has doubts on a distorted electrode.", "HSE06's edges on r²SCAN+rVV10's line-up": 2.38}]}, {"quantity": "the electron barrier at the top electrode, with the polarisation pointing towards it, in eV", "methods_and_checks": ["Each is a shorted, periodic stack at 0 K, relaxed in r²SCAN+rVV10 in VASP from one domain, with interfaces that the learned potential PET-MAD proposed. The other methods are single points on that structure. The electrodes are strained onto the film, by amounts and in cells that can differ between members. An alloy is one ordered arrangement. A stack with an electrode of pure Fe, Co or Ni has collinear spin, and any other has no spin, even if it's magnetic. A barrier is the distance from the Fermi level to the film's band edge, extrapolated to its outermost cations along the straight line of the electrostatic potential at its middle's atoms, whose slope is the field. In a polar (001) fluorite that line is fitted with a tail from each face, which falls to 31% a plane, so its field is the one that the middle would have without the faces' distortions. These ideal interfaces miss our marks against measured ones, which are rough, oxidised and full of defects. Our 52 barriers with HSE06's edges are a mean of 0.6 eV (28%) off, counting three that we couldn't calculate as wholly wrong, and their changes between electrodes 0.47 eV (94%), with 71% of signs right. In GaN the Fermi level always came out too near the valence band, by up to 1.2 eV. In our own tests, HSE06 in the whole stack differed from its edges alone by a mean of 0.15 eV, and by up to 0.7 (25%). An electrode twice as thick moved two stacks' barriers by up to 0.07 eV (3%), and Quantum ESPRESSO matched VASP's PBEsol barriers to a mean of 0.01 eV (under 1%). Faces of nearly the same energy can have very different barriers, and the search can miss a lower one. Between HfO₂, Hf₀.₅Zr₀.₅O₂ and ZrO₂ on one electrode, beyond the usual shift between those films, 30% of the barriers differed by over 0.25 eV (14% of their mean), and the worst by 2.5 eV, which can reverse the change on switching. So such a difference may come from the face that was found, and not from the film or electrode."], "members": [{"member": "1/3 N removed for each outermost cation", "note": "It has doubts on a band edge that may pin a lower method.", "PBEsol": 0.4, "LDA": 0.35, "RPBE": 0.51, "TASK": 0.87}, {"member": "no change", "r²SCAN+rVV10": 1.78, "PBEsol": 1.51, "LDA": 1.45, "RPBE": 1.62, "TASK": 2.12}, {"member": "1/3 N added for each outermost cation", "r²SCAN+rVV10": 1.64, "PBEsol": 1.35, "LDA": 1.29, "RPBE": 1.47, "TASK": 1.99}, {"member": "2/3 N added for each outermost cation", "note": "It has doubts on a distorted electrode.", "r²SCAN+rVV10": 1.76, "PBEsol": 1.47, "LDA": 1.42, "RPBE": 1.57, "TASK": 2.14}, {"member": "1 N added for each outermost cation", "note": "It has doubts on a distorted electrode.", "r²SCAN+rVV10": 2.04, "PBEsol": 1.74, "LDA": 1.7, "RPBE": 1.83, "TASK": 2.46}]}, {"quantity": "the electron barrier at the top electrode, with the polarisation pointing away from it, with HSE06's band edges, in eV", "methods_and_checks": ["Each is a shorted, periodic stack at 0 K, relaxed in r²SCAN+rVV10 in VASP from one domain, with interfaces that the learned potential PET-MAD proposed. The other methods are single points on that structure. The electrodes are strained onto the film, by amounts and in cells that can differ between members. An alloy is one ordered arrangement. A stack with an electrode of pure Fe, Co or Ni has collinear spin, and any other has no spin, even if it's magnetic. A barrier is the distance from the Fermi level to the film's band edge, extrapolated to its outermost cations along the straight line of the electrostatic potential at its middle's atoms, whose slope is the field. In a polar (001) fluorite that line is fitted with a tail from each face, which falls to 31% a plane, so its field is the one that the middle would have without the faces' distortions. The values with HSE06's edges are r²SCAN+rVV10's, moved by HSE06's shift of the edge in the film's bulk, so for one bulk their changes are r²SCAN+rVV10's own. These ideal interfaces miss our marks against measured ones, which are rough, oxidised and full of defects. Our 52 barriers with HSE06's edges are a mean of 0.6 eV (28%) off, counting three that we couldn't calculate as wholly wrong, and their changes between electrodes 0.47 eV (94%), with 71% of signs right. In GaN the Fermi level always came out too near the valence band, by up to 1.2 eV. In our own tests, HSE06 in the whole stack differed from its edges alone by a mean of 0.15 eV, and by up to 0.7 (25%). An electrode twice as thick moved two stacks' barriers by up to 0.07 eV (3%), and Quantum ESPRESSO matched VASP's PBEsol barriers to a mean of 0.01 eV (under 1%). Faces of nearly the same energy can have very different barriers, and the search can miss a lower one. Between HfO₂, Hf₀.₅Zr₀.₅O₂ and ZrO₂ on one electrode, beyond the usual shift between those films, 30% of the barriers differed by over 0.25 eV (14% of their mean), and the worst by 2.5 eV, which can reverse the change on switching. So such a difference may come from the face that was found, and not from the film or electrode."], "members": [{"member": "1/3 N removed for each outermost cation", "note": "It has doubts on a band edge that may pin a lower method.", "HSE06's edges on r²SCAN+rVV10's line-up": 0.77}, {"member": "no change", "HSE06's edges on r²SCAN+rVV10's line-up": 1.08}, {"member": "1/3 N added for each outermost cation", "HSE06's edges on r²SCAN+rVV10's line-up": -0.04}, {"member": "2/3 N added for each outermost cation", "note": "It has doubts on a distorted electrode.", "HSE06's edges on r²SCAN+rVV10's line-up": 2.2}, {"member": "1 N added for each outermost cation", "note": "It has doubts on a distorted electrode.", "HSE06's edges on r²SCAN+rVV10's line-up": 2.42}]}, {"quantity": "the electron barrier at the top electrode, with the polarisation pointing away from it, in eV", "methods_and_checks": ["Each is a shorted, periodic stack at 0 K, relaxed in r²SCAN+rVV10 in VASP from one domain, with interfaces that the learned potential PET-MAD proposed. The other methods are single points on that structure. The electrodes are strained onto the film, by amounts and in cells that can differ between members. An alloy is one ordered arrangement. A stack with an electrode of pure Fe, Co or Ni has collinear spin, and any other has no spin, even if it's magnetic. A barrier is the distance from the Fermi level to the film's band edge, extrapolated to its outermost cations along the straight line of the electrostatic potential at its middle's atoms, whose slope is the field. In a polar (001) fluorite that line is fitted with a tail from each face, which falls to 31% a plane, so its field is the one that the middle would have without the faces' distortions. These ideal interfaces miss our marks against measured ones, which are rough, oxidised and full of defects. Our 52 barriers with HSE06's edges are a mean of 0.6 eV (28%) off, counting three that we couldn't calculate as wholly wrong, and their changes between electrodes 0.47 eV (94%), with 71% of signs right. In GaN the Fermi level always came out too near the valence band, by up to 1.2 eV. In our own tests, HSE06 in the whole stack differed from its edges alone by a mean of 0.15 eV, and by up to 0.7 (25%). An electrode twice as thick moved two stacks' barriers by up to 0.07 eV (3%), and Quantum ESPRESSO matched VASP's PBEsol barriers to a mean of 0.01 eV (under 1%). Faces of nearly the same energy can have very different barriers, and the search can miss a lower one. Between HfO₂, Hf₀.₅Zr₀.₅O₂ and ZrO₂ on one electrode, beyond the usual shift between those films, 30% of the barriers differed by over 0.25 eV (14% of their mean), and the worst by 2.5 eV, which can reverse the change on switching. So such a difference may come from the face that was found, and not from the film or electrode."], "members": [{"member": "1/3 N removed for each outermost cation", "note": "It has doubts on a band edge that may pin a lower method.", "r²SCAN+rVV10": 0.43, "PBEsol": 0.27, "LDA": 0.23, "RPBE": 0.36, "TASK": 0.66}, {"member": "no change", "r²SCAN+rVV10": 0.74, "PBEsol": 0.56, "LDA": 0.54, "RPBE": 0.64, "TASK": 0.99}, {"member": "1/3 N added for each outermost cation", "r²SCAN+rVV10": -0.37, "PBEsol": -0.42, "LDA": -0.44, "RPBE": -0.37, "TASK": -0.25}, {"member": "2/3 N added for each outermost cation", "note": "It has doubts on a distorted electrode.", "r²SCAN+rVV10": 1.86, "PBEsol": 1.62, "LDA": 1.6, "RPBE": 1.71, "TASK": 2.24}, {"member": "1 N added for each outermost cation", "note": "It has doubts on a distorted electrode.", "r²SCAN+rVV10": 2.09, "PBEsol": 1.79, "LDA": 1.77, "RPBE": 1.91, "TASK": 2.53}], "agreement": {"margin": 0.05, "all methods": {"on_each_member's_sign": {"agree": 5, "disagree": 0}, "on_each_pair's_order": {"agree": 10, "disagree": 0}}, "PBEsol against r²SCAN+rVV10": {"on_each_member's_sign": {"agree": 5, "disagree": 0}, "on_each_pair's_order": {"agree": 10, "disagree": 0}, "mean_difference": -0.186, "mean_absolute_difference_as_percent_of_the_mean_size": 16.9, "mean_absolute_difference_in_changes_between_members_as_percent_of_their_mean_size": 9.1}, "LDA against r²SCAN+rVV10": {"on_each_member's_sign": {"agree": 5, "disagree": 0}, "on_each_pair's_order": {"agree": 10, "disagree": 0}, "mean_difference": -0.21, "mean_absolute_difference_as_percent_of_the_mean_size": 19.1, "mean_absolute_difference_in_changes_between_members_as_percent_of_their_mean_size": 8.8}, "RPBE against r²SCAN+rVV10": {"on_each_member's_sign": {"agree": 5, "disagree": 0}, "on_each_pair's_order": {"agree": 10, "disagree": 0}, "mean_difference": -0.1, "mean_absolute_difference_as_percent_of_the_mean_size": 9.1, "mean_absolute_difference_in_changes_between_members_as_percent_of_their_mean_size": 6.9}, "TASK against r²SCAN+rVV10": {"on_each_member's_sign": {"agree": 5, "disagree": 0}, "on_each_pair's_order": {"agree": 10, "disagree": 0}, "mean_difference": 0.284, "mean_absolute_difference_as_percent_of_the_mean_size": 25.9, "mean_absolute_difference_in_changes_between_members_as_percent_of_their_mean_size": 12.4}}}, {"quantity": "the upward polarisation in the film's middle, as a share of the bulk's at the same strain, after relaxing from the upward state", "methods_and_checks": ["Each is a shorted, periodic stack at 0 K, relaxed in r²SCAN+rVV10 in VASP from one domain, with interfaces that the learned potential PET-MAD proposed. The other methods are single points on that structure. The electrodes are strained onto the film, by amounts and in cells that can differ between members. An alloy is one ordered arrangement. A stack with an electrode of pure Fe, Co or Ni has collinear spin, and any other has no spin, even if it's magnetic. The barriers' changes on switching also miss our mark. Eight are a mean of 0.7 eV (130%) from measured ones, which is worse than guessing no change. SrRuO₃'s screening length on BaTiO₃ is 2.1 and 3.4 times two measured ones. An electrode twice as thick moved two stacks' changes by 0.05 eV (14 and 10%). Faces of nearly the same energy can have very different barriers, and the search can miss a lower one. Between HfO₂, Hf₀.₅Zr₀.₅O₂ and ZrO₂ on one electrode, beyond the usual shift between those films, 30% of the barriers differed by over 0.25 eV (14% of their mean), and the worst by 2.5 eV, which can reverse the change on switching. So such a difference may come from the face that was found, and not from the film or electrode."], "members": [{"member": "1/3 N removed for each outermost cation", "note": "It has doubts on a band edge that may pin a lower method.", "r²SCAN+rVV10": 1.0}, {"member": "no change", "r²SCAN+rVV10": 1.06}, {"member": "1/3 N added for each outermost cation", "r²SCAN+rVV10": 1.05}, {"member": "2/3 N added for each outermost cation", "note": "It has doubts on a distorted electrode.", "r²SCAN+rVV10": 1.05}, {"member": "1 N added for each outermost cation", "note": "It has doubts on a distorted electrode.", "r²SCAN+rVV10": 1.07}]}, {"quantity": "the downward polarisation in the film's middle, as a share of the bulk's at the same strain, after relaxing from the downward state", "methods_and_checks": ["Each is a shorted, periodic stack at 0 K, relaxed in r²SCAN+rVV10 in VASP from one domain, with interfaces that the learned potential PET-MAD proposed. The other methods are single points on that structure. The electrodes are strained onto the film, by amounts and in cells that can differ between members. An alloy is one ordered arrangement. A stack with an electrode of pure Fe, Co or Ni has collinear spin, and any other has no spin, even if it's magnetic. The barriers' changes on switching also miss our mark. Eight are a mean of 0.7 eV (130%) from measured ones, which is worse than guessing no change. SrRuO₃'s screening length on BaTiO₃ is 2.1 and 3.4 times two measured ones. An electrode twice as thick moved two stacks' changes by 0.05 eV (14 and 10%). Faces of nearly the same energy can have very different barriers, and the search can miss a lower one. Between HfO₂, Hf₀.₅Zr₀.₅O₂ and ZrO₂ on one electrode, beyond the usual shift between those films, 30% of the barriers differed by over 0.25 eV (14% of their mean), and the worst by 2.5 eV, which can reverse the change on switching. So such a difference may come from the face that was found, and not from the film or electrode."], "members": [{"member": "1/3 N removed for each outermost cation", "note": "It has doubts on a band edge that may pin a lower method.", "r²SCAN+rVV10": 1.07}, {"member": "1/3 N added for each outermost cation", "r²SCAN+rVV10": 1.1}, {"member": "2/3 N added for each outermost cation", "note": "It has doubts on a distorted electrode.", "r²SCAN+rVV10": 1.01}, {"member": "1 N added for each outermost cation", "note": "It has doubts on a distorted electrode.", "r²SCAN+rVV10": 0.98}]}, {"quantity": "the top electrode's electron barrier with the polarisation pointing away from it, less that with it pointing towards it, in eV", "methods_and_checks": ["Each is a shorted, periodic stack at 0 K, relaxed in r²SCAN+rVV10 in VASP from one domain, with interfaces that the learned potential PET-MAD proposed. The other methods are single points on that structure. The electrodes are strained onto the film, by amounts and in cells that can differ between members. An alloy is one ordered arrangement. A stack with an electrode of pure Fe, Co or Ni has collinear spin, and any other has no spin, even if it's magnetic. A barrier is the distance from the Fermi level to the film's band edge, extrapolated to its outermost cations along the straight line of the electrostatic potential at its middle's atoms, whose slope is the field. In a polar (001) fluorite that line is fitted with a tail from each face, which falls to 31% a plane, so its field is the one that the middle would have without the faces' distortions. A cubic electrode on a perovskite starts from one registry in both polarities, and otherwise each polarity has its own lowest interfaces. A change in their bonding can outweigh the imperfect screening, and reverse the sign. The barriers' changes on switching also miss our mark. Eight are a mean of 0.7 eV (130%) from measured ones, which is worse than guessing no change. SrRuO₃'s screening length on BaTiO₃ is 2.1 and 3.4 times two measured ones. An electrode twice as thick moved two stacks' changes by 0.05 eV (14 and 10%). Faces of nearly the same energy can have very different barriers, and the search can miss a lower one. Between HfO₂, Hf₀.₅Zr₀.₅O₂ and ZrO₂ on one electrode, beyond the usual shift between those films, 30% of the barriers differed by over 0.25 eV (14% of their mean), and the worst by 2.5 eV, which can reverse the change on switching. So such a difference may come from the face that was found, and not from the film or electrode."], "members": [{"member": "1/3 N removed for each outermost cation", "note": "It has doubts on a band edge that may pin a lower method.", "r²SCAN+rVV10": -0.17, "PBEsol": -0.13, "LDA": -0.12, "RPBE": -0.15, "TASK": -0.2}, {"member": "no change", "r²SCAN+rVV10": -1.04, "PBEsol": -0.95, "LDA": -0.92, "RPBE": -0.98, "TASK": -1.12}, {"member": "1/3 N added for each outermost cation", "r²SCAN+rVV10": -2.02, "PBEsol": -1.77, "LDA": -1.73, "RPBE": -1.84, "TASK": -2.24}, {"member": "2/3 N added for each outermost cation", "note": "It has doubts on a distorted electrode.", "r²SCAN+rVV10": 0.1, "PBEsol": 0.15, "LDA": 0.18, "RPBE": 0.14, "TASK": 0.1}, {"member": "1 N added for each outermost cation", "note": "It has doubts on a distorted electrode.", "r²SCAN+rVV10": 0.04, "PBEsol": 0.05, "LDA": 0.07, "RPBE": 0.07, "TASK": 0.07}], "agreement": {"margin": 0.05, "all methods": {"on_each_member's_sign": {"agree": 4, "disagree": 0, "too_close_to_tell": 1}, "on_each_pair's_order": {"agree": 9, "disagree": 0, "too_close_to_tell": 1}}, "PBEsol against r²SCAN+rVV10": {"on_each_member's_sign": {"agree": 4, "disagree": 0, "too_close_to_tell": 1}, "on_each_pair's_order": {"agree": 10, "disagree": 0}, "mean_difference": 0.088, "mean_absolute_difference_as_percent_of_the_mean_size": 13.1, "mean_absolute_difference_in_changes_between_members_as_percent_of_their_mean_size": 10.0}, "LDA against r²SCAN+rVV10": {"on_each_member's_sign": {"agree": 4, "disagree": 0, "too_close_to_tell": 1}, "on_each_pair's_order": {"agree": 10, "disagree": 0}, "mean_difference": 0.114, "mean_absolute_difference_as_percent_of_the_mean_size": 16.9, "mean_absolute_difference_in_changes_between_members_as_percent_of_their_mean_size": 11.1}, "RPBE against r²SCAN+rVV10": {"on_each_member's_sign": {"agree": 4, "disagree": 0, "too_close_to_tell": 1}, "on_each_pair's_order": {"agree": 10, "disagree": 0}, "mean_difference": 0.066, "mean_absolute_difference_as_percent_of_the_mean_size": 9.8, "mean_absolute_difference_in_changes_between_members_as_percent_of_their_mean_size": 6.6}, "TASK against r²SCAN+rVV10": {"on_each_member's_sign": {"agree": 4, "disagree": 0, "too_close_to_tell": 1}, "on_each_pair's_order": {"agree": 9, "disagree": 0, "too_close_to_tell": 1}, "mean_difference": -0.06, "mean_absolute_difference_as_percent_of_the_mean_size": 10.7, "mean_absolute_difference_in_changes_between_members_as_percent_of_their_mean_size": 10.9}}}, {"quantity": "the top electrode's effective screening length, in Å", "methods_and_checks": ["Each is a shorted, periodic stack at 0 K, relaxed in r²SCAN+rVV10 in VASP from one domain, with interfaces that the learned potential PET-MAD proposed. The other methods are single points on that structure. The electrodes are strained onto the film, by amounts and in cells that can differ between members. An alloy is one ordered arrangement. A stack with an electrode of pure Fe, Co or Ni has collinear spin, and any other has no spin, even if it's magnetic. A barrier is the distance from the Fermi level to the film's band edge, extrapolated to its outermost cations along the straight line of the electrostatic potential at its middle's atoms, whose slope is the field. In a polar (001) fluorite that line is fitted with a tail from each face, which falls to 31% a plane, so its field is the one that the middle would have without the faces' distortions. The effective screening length is ε₀ times the barrier's change on switching, over the displacement field's. A cubic electrode on a perovskite starts from one registry in both polarities, and otherwise each polarity has its own lowest interfaces. A change in their bonding can outweigh the imperfect screening, and reverse the sign. The barriers' changes on switching also miss our mark. Eight are a mean of 0.7 eV (130%) from measured ones, which is worse than guessing no change. SrRuO₃'s screening length on BaTiO₃ is 2.1 and 3.4 times two measured ones. An electrode twice as thick moved two stacks' changes by 0.05 eV (14 and 10%). Faces of nearly the same energy can have very different barriers, and the search can miss a lower one. Between HfO₂, Hf₀.₅Zr₀.₅O₂ and ZrO₂ on one electrode, beyond the usual shift between those films, 30% of the barriers differed by over 0.25 eV (14% of their mean), and the worst by 2.5 eV, which can reverse the change on switching. So such a difference may come from the face that was found, and not from the film or electrode."], "members": [{"member": "1/3 N removed for each outermost cation", "note": "It has doubts on a band edge that may pin a lower method.", "r²SCAN+rVV10": -0.007}, {"member": "no change", "r²SCAN+rVV10": -0.04}, {"member": "1/3 N added for each outermost cation", "r²SCAN+rVV10": -0.075}, {"member": "2/3 N added for each outermost cation", "note": "It has doubts on a distorted electrode.", "r²SCAN+rVV10": 0.004}, {"member": "1 N added for each outermost cation", "note": "It has doubts on a distorted electrode.", "r²SCAN+rVV10": 0.002}]}, {"quantity": "the built-in voltage, as the top's electron barrier less the bottom's at no displacement field, in V", "methods_and_checks": ["Each is a shorted, periodic stack at 0 K, relaxed in r²SCAN+rVV10 in VASP from one domain, with interfaces that the learned potential PET-MAD proposed. The other methods are single points on that structure. The electrodes are strained onto the film, by amounts and in cells that can differ between members. An alloy is one ordered arrangement. A stack with an electrode of pure Fe, Co or Ni has collinear spin, and any other has no spin, even if it's magnetic. A barrier is the distance from the Fermi level to the film's band edge, extrapolated to its outermost cations along the straight line of the electrostatic potential at its middle's atoms, whose slope is the field. In a polar (001) fluorite that line is fitted with a tail from each face, which falls to 31% a plane, so its field is the one that the middle would have without the faces' distortions. The four built-in voltages that we checked against measurements were a mean of 1.3 V (about 190%) off, and two had the wrong sign. Faces of nearly the same energy can have very different barriers, and the search can miss a lower one. Between HfO₂, Hf₀.₅Zr₀.₅O₂ and ZrO₂ on one electrode, beyond the usual shift between those films, 30% of the barriers differed by over 0.25 eV (14% of their mean), and the worst by 2.5 eV, which can reverse the change on switching. So such a difference may come from the face that was found, and not from the film or electrode."], "members": [{"member": "1/3 N removed for each outermost cation", "note": "It has doubts on a band edge that may pin a lower method.", "r²SCAN+rVV10": -0.66, "PBEsol": -0.64, "LDA": -0.64, "TASK": -0.7}, {"member": "1/3 N added for each outermost cation", "r²SCAN+rVV10": -0.54, "PBEsol": -0.51, "LDA": -0.51, "RPBE": -0.52, "TASK": -0.58}, {"member": "2/3 N added for each outermost cation", "note": "It has doubts on a distorted electrode."}, {"member": "1 N added for each outermost cation", "note": "It has doubts on a distorted electrode.", "r²SCAN+rVV10": 0.88, "PBEsol": 0.83, "LDA": 0.84, "RPBE": 0.83, "TASK": 1.0}]}, {"quantity": "the energy polarised upwards less downwards, in J/m²", "methods_and_checks": ["Each is a shorted, periodic stack at 0 K, relaxed in r²SCAN+rVV10 in VASP from one domain, with interfaces that the learned potential PET-MAD proposed. The other methods are single points on that structure. The electrodes are strained onto the film, by amounts and in cells that can differ between members. An alloy is one ordered arrangement. A stack with an electrode of pure Fe, Co or Ni has collinear spin, and any other has no spin, even if it's magnetic. These energies have no measured values to be checked against. Faces of nearly the same energy can have very different barriers, and the search can miss a lower one. Between HfO₂, Hf₀.₅Zr₀.₅O₂ and ZrO₂ on one electrode, beyond the usual shift between those films, 30% of the barriers differed by over 0.25 eV (14% of their mean), and the worst by 2.5 eV, which can reverse the change on switching. So such a difference may come from the face that was found, and not from the film or electrode."], "members": [{"member": "1/3 N removed for each outermost cation", "note": "It has doubts on a band edge that may pin a lower method.", "r²SCAN+rVV10": 0.02, "PBEsol": -0.01, "LDA": -0.06, "RPBE": 0.06}, {"member": "1/3 N added for each outermost cation", "r²SCAN+rVV10": -0.67, "PBEsol": -0.59, "LDA": -0.56, "RPBE": -0.77}, {"member": "2/3 N added for each outermost cation", "note": "It has doubts on a distorted electrode.", "r²SCAN+rVV10": -1.71, "PBEsol": -1.88, "LDA": -2.24, "RPBE": -0.95}, {"member": "1 N added for each outermost cation", "note": "It has doubts on a distorted electrode.", "r²SCAN+rVV10": -2.74, "PBEsol": -3.13, "LDA": -3.62, "RPBE": -2.05}], "agreement": {"margin": 0.03, "all methods": {"on_each_member's_sign": {"disagree": 1}, "on_each_pair's_order": {"agree": 6, "disagree": 0}}, "PBEsol against r²SCAN+rVV10": {"on_each_member's_sign": {"disagree": 0, "too_close_to_tell": 1}, "on_each_pair's_order": {"agree": 6, "disagree": 0}, "mean_difference": -0.127, "mean_absolute_difference_as_percent_of_the_mean_size": 13.0, "mean_absolute_difference_in_changes_between_members_as_percent_of_their_mean_size": 16.6}, "LDA against r²SCAN+rVV10": {"on_each_member's_sign": {"disagree": 0, "too_close_to_tell": 1}, "on_each_pair's_order": {"agree": 6, "disagree": 0}, "mean_difference": -0.345, "mean_absolute_difference_as_percent_of_the_mean_size": 31.1, "mean_absolute_difference_in_changes_between_members_as_percent_of_their_mean_size": 36.7}, "RPBE against r²SCAN+rVV10": {"on_each_member's_sign": {"disagree": 0, "too_close_to_tell": 1}, "on_each_pair's_order": {"agree": 6, "disagree": 0}, "mean_difference": 0.348, "mean_absolute_difference_as_percent_of_the_mean_size": 30.9, "mean_absolute_difference_in_changes_between_members_as_percent_of_their_mean_size": 34.7}}}, {"quantity": "the energy of the change, with the film polarised upwards, in eV for each atom or OH added, removed or replaced, against the gases' molecules", "methods_and_checks": ["Each is a shorted, periodic stack at 0 K, relaxed in r²SCAN+rVV10 in VASP from one domain, with interfaces that the learned potential PET-MAD proposed. The other methods are single points on that structure. The electrodes are strained onto the film, by amounts and in cells that can differ between members. An alloy is one ordered arrangement. A stack with an electrode of pure Fe, Co or Ni has collinear spin, and any other has no spin, even if it's magnetic. These energies have no measured values to be checked against. Faces of nearly the same energy can have very different barriers, and the search can miss a lower one. Between HfO₂, Hf₀.₅Zr₀.₅O₂ and ZrO₂ on one electrode, beyond the usual shift between those films, 30% of the barriers differed by over 0.25 eV (14% of their mean), and the worst by 2.5 eV, which can reverse the change on switching. So such a difference may come from the face that was found, and not from the film or electrode."], "members": [{"member": "1/3 N removed for each outermost cation", "note": "It has doubts on a band edge that may pin a lower method.", "r²SCAN+rVV10": 3.48, "PBEsol": 3.03, "LDA": 3.44, "RPBE": 2.54}, {"member": "1/3 N added for each outermost cation", "r²SCAN+rVV10": -2.47, "PBEsol": -2.08, "LDA": -2.44, "RPBE": -1.67}, {"member": "2/3 N added for each outermost cation", "note": "It has doubts on a distorted electrode.", "r²SCAN+rVV10": -2.84, "PBEsol": -2.52, "LDA": -2.91, "RPBE": -1.98}, {"member": "1 N added for each outermost cation", "note": "It has doubts on a distorted electrode.", "r²SCAN+rVV10": -2.81, "PBEsol": -2.45, "LDA": -2.85, "RPBE": -1.88}], "agreement": {"margin": 0.05, "all methods": {"on_each_member's_sign": {"agree": 4, "disagree": 0}, "on_each_pair's_order": {"agree": 5, "disagree": 0, "too_close_to_tell": 1}}, "PBEsol against r²SCAN+rVV10": {"on_each_member's_sign": {"agree": 4, "disagree": 0}, "on_each_pair's_order": {"agree": 5, "disagree": 0, "too_close_to_tell": 1}, "mean_difference": 0.155, "mean_absolute_difference_as_percent_of_the_mean_size": 13.1, "mean_absolute_difference_in_changes_between_members_as_percent_of_their_mean_size": 13.3}, "LDA against r²SCAN+rVV10": {"on_each_member's_sign": {"agree": 4, "disagree": 0}, "on_each_pair's_order": {"agree": 5, "disagree": 0, "too_close_to_tell": 1}, "mean_difference": -0.03, "mean_absolute_difference_as_percent_of_the_mean_size": 1.6, "mean_absolute_difference_in_changes_between_members_as_percent_of_their_mean_size": 1.6}, "RPBE against r²SCAN+rVV10": {"on_each_member's_sign": {"agree": 4, "disagree": 0}, "on_each_pair's_order": {"agree": 5, "disagree": 0, "too_close_to_tell": 1}, "mean_difference": 0.413, "mean_absolute_difference_as_percent_of_the_mean_size": 30.4, "mean_absolute_difference_in_changes_between_members_as_percent_of_their_mean_size": 29.4}}}, {"quantity": "the energy of the change, with the film polarised downwards, in eV for each atom or OH added, removed or replaced, against the gases' molecules", "methods_and_checks": ["Each is a shorted, periodic stack at 0 K, relaxed in r²SCAN+rVV10 in VASP from one domain, with interfaces that the learned potential PET-MAD proposed. The other methods are single points on that structure. The electrodes are strained onto the film, by amounts and in cells that can differ between members. An alloy is one ordered arrangement. A stack with an electrode of pure Fe, Co or Ni has collinear spin, and any other has no spin, even if it's magnetic. These energies have no measured values to be checked against. Faces of nearly the same energy can have very different barriers, and the search can miss a lower one. Between HfO₂, Hf₀.₅Zr₀.₅O₂ and ZrO₂ on one electrode, beyond the usual shift between those films, 30% of the barriers differed by over 0.25 eV (14% of their mean), and the worst by 2.5 eV, which can reverse the change on switching. So such a difference may come from the face that was found, and not from the film or electrode."], "members": [{"member": "1/3 N removed for each outermost cation", "note": "It has doubts on a band edge that may pin a lower method.", "r²SCAN+rVV10": 3.45, "PBEsol": 3.05, "LDA": 3.54, "RPBE": 2.44}, {"member": "1/3 N added for each outermost cation", "r²SCAN+rVV10": -1.3, "PBEsol": -1.06, "LDA": -1.48, "RPBE": -0.35}, {"member": "2/3 N added for each outermost cation", "note": "It has doubts on a distorted electrode.", "r²SCAN+rVV10": -1.37, "PBEsol": -0.9, "LDA": -0.98, "RPBE": -1.16}, {"member": "1 N added for each outermost cation", "note": "It has doubts on a distorted electrode.", "r²SCAN+rVV10": -1.23, "PBEsol": -0.65, "LDA": -0.77, "RPBE": -0.71}], "agreement": {"margin": 0.05, "all methods": {"on_each_member's_sign": {"agree": 4, "disagree": 0}, "on_each_pair's_order": {"agree": 4}}, "PBEsol against r²SCAN+rVV10": {"on_each_member's_sign": {"agree": 4, "disagree": 0}, "on_each_pair's_order": {"agree": 5, "disagree": 1}, "mean_difference": 0.222, "mean_absolute_difference_as_percent_of_the_mean_size": 23.0, "mean_absolute_difference_in_changes_between_members_as_percent_of_their_mean_size": 21.8}, "LDA against r²SCAN+rVV10": {"on_each_member's_sign": {"agree": 4, "disagree": 0}, "on_each_pair's_order": {"agree": 5, "disagree": 1}, "mean_difference": 0.19, "mean_absolute_difference_as_percent_of_the_mean_size": 15.2, "mean_absolute_difference_in_changes_between_members_as_percent_of_their_mean_size": 15.3}, "RPBE against r²SCAN+rVV10": {"on_each_member's_sign": {"agree": 4, "disagree": 0}, "on_each_pair's_order": {"agree": 5, "disagree": 1}, "mean_difference": 0.168, "mean_absolute_difference_as_percent_of_the_mean_size": 36.6, "mean_absolute_difference_in_changes_between_members_as_percent_of_their_mean_size": 42.6}}}]}